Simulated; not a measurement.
{"formula": "NdPdSn", "space_group": "Pnma", "property": "plasma frequency and Fermi velocity", "method": {"name": "r²SCAN", "program": "Our DFT code and BoltzTraP2 26.3.1", "known_error": "In our tests on 28 metals, its plasma frequencies missed the measured ones by 13% in the median and were mostly too high, most of all in the magnets Fe and FeSn, at 1.7 and 2.6 times the measured."}, "notes": ["BoltzTraP2 interpolated the bands from 2142 irreducible k-points. The sums over the Fermi surface are at 300 K, without spin–orbit coupling. The plasma frequency is Drude's, unscreened. All electrons are taken to have one mean free path λ, which isn't calculated. Correlations that make electrons heavier are left out.", "The remaining notes are on the crystal's structure and ground state.", "Nd is calculated as trivalent, with its 4f electrons held in the core, so their moment and levels are left out. Its PAW file is pslibrary's, regenerated with an added f projector that was set by agreement with VASP.", "The ground state's values with spin–orbit coupling are our DFT code's without it, plus the changes that VASP finds in r²SCAN, since our DFT code can't add it with our PAW files that hold 4f electrons in the core."], "values": {"plasma_frequency_eV": 3.31, "rms_fermi_velocity_1e5_m_per_s": 3.98, "resistivity_times_mean_free_path_1e-16_ohm_m2": 19.4, "lowest_plasma_frequency_eV": 2.94, "highest_plasma_frequency_eV": 3.83, "resistivity_times_mean_free_path_along_best_axis_1e-16_ohm_m2": 13.5, "resistivity_times_mean_free_path_along_worst_axis_1e-16_ohm_m2": 26.0}, "structure": {"cell": {"a": 7.511, "b": 4.703, "c": 7.987}, "sites": [["Nd", "4c", 0.0119, 0.25, 0.2034], ["Pd", "4c", 0.3015, 0.25, 0.9163], ["Sn", "4c", 0.19, 0.25, 0.588]], "relaxed_in": "r²SCAN", "starting_structure": "a calculated one from the Materials Project"}, "ground_state": {"method": "r²SCAN", "program": "our DFT code", "energy_above_hull_meV_per_atom": 0, "magnetic_order_without_4f_moments": "none"}, "notes_on_the_results": {"notes": ["The plasma frequency is 3.83 eV along b, 3.08 along c and 2.94 along a, with a root mean square of 3.31. On their own k-mesh, these sums have 0.62 states per eV and atom at the Fermi level.", "The resistivity times λ is 13.5 × 10⁻¹⁶ Ω m² along b, 24.0 along a and 26.0 along c, with a harmonic mean of 19.4."]}, "run_times": {"this_property": ["Our DFT code, r²SCAN single point with band energies, 10 runs (12 atoms, 160 k-points): from 19 s (bands at 340 k-points) to 1.7 min (bands at 1,071 k-points) on 16 vCPUs, summing to 6.6 min.", "BoltzTraP2, band interpolation and Boltzmann transport, 5 runs (12 atoms, 6 bands): from 3 s (141 irreducible k-points) to 28 s (2,142 irreducible k-points) on 4 vCPUs (AMD EPYC), summing to 46 s.", "Together these used 1.8 vCPU-hours."]}}